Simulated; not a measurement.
{"formula": "Ca2CdUS6", "space_group": "R3", "property": "orbital make-up of the electronic states", "method": {"name": "r²SCAN+rVV10, with Löwdin's projections of the states", "program": "our DFT code", "known_error": "In our tests on 61 crystals, our DFT code and VASP agreed within 0.05 eV on a centre and 1 point on a share nine times in ten, but another choice of orbitals often changes a share by 10 to 60% of itself, and typically moves a centre by 0.1 eV, or by 0.3 for an early metal's d and 0.7 for a metal's p."}, "notes": ["Our DFT code projects the states on free atoms' orbitals, made orthogonal by Löwdin's method, and our own script averages over energy, so counts and shares are approximate.", "A shell's centre is the mean energy of the middle 80% of its filled states, over all its element's atoms, and its marks are the means around their 10% and 90% points. Its count includes its share of the bonds, so a formally empty shell has one too.", "In our tests against measurement (in arXiv:1505.05245 and arXiv:2007.11150), r²SCAN put the d states of Zn and Cd 1.6 to 3.2 eV too high.", "In reality the 5f states of U are much changed by spin–orbit coupling and by correlation, which are left out, so their figures are only a rough guide.", "The shares of the highest filled and the lowest empty state are means over any states that are degenerate with them. Those within 0.3 eV can differ, since a flatter band nearby can outweigh that state.", "The rest of the states lies in shells that aren't named, such as most elements' outer s, or in no orbital, as between the atoms. Most metals' empty p shells aren't projected on, so their neighbours' counts and shares take in part of that weight.", "The empty d shell of Ca is projected on for the shares, and not for the counts.", "The d shells of Ca and U are wide enough to take in part of the neighbours' states, so their weight in the filled states can be too high.", "The remaining notes are on the crystal's structure and ground state.", "The gap in r²SCAN+rVV10 is typically 20 to 30% too narrow, by our tests.", "With spin–orbit coupling a gap in r²SCAN+rVV10 is usually too narrow, so it needn't be nearer the real one than the gap without."], "structure": {"cell": {"a": 6.858, "c": 17.942}, "sites": [["Ca", "3a", 0, 0, 0], ["Ca", "3a", 0, 0, 0.4895], ["Cd", "3a", 0, 0, 0.205], ["U", "3a", 0, 0, 0.6947], ["S", "9b", 0.0002, 0.385, 0.4385], ["S", "9b", 0.0532, 0.6923, 0.2731]], "relaxed_in": "r²SCAN+rVV10", "starting_structure": "a calculated one from the Alexandria database"}, "values": {"filled_shells": {"Cd 4d": {"electrons_per_atom": 10.0, "centre_eV": -7.4, "lower_mark_eV": -7.5, "upper_mark_eV": -7.4}, "U 6d": {"electrons_per_atom": 2.9, "centre_eV": null, "lower_mark_eV": null, "upper_mark_eV": -1.3}, "U 5f": {"electrons_per_atom": 2.8, "centre_eV": -0.93, "lower_mark_eV": -2.1, "upper_mark_eV": -0.3}, "S 3p": {"electrons_per_atom": 4.8, "centre_eV": -1.45, "lower_mark_eV": -3.1, "upper_mark_eV": -0.2}}, "shares_within_0.3_eV_of_the_valence_band_top_percent": {"S 3p": 85, "U 5f": 7, "Ca 3d": 4, "Cd 4d": 1, "U 6d": 1, "the rest": 2}, "shares_within_0.3_eV_of_the_conduction_band_bottom_percent": {"U 5f": 96, "S 3p": 2, "the rest": 1}, "shares_of_the_highest_filled_state_percent": {"S 3p": 84, "U 5f": 9, "Ca 3d": 3, "Cd 4d": 1, "the rest": 2}, "shares_of_the_lowest_empty_state_percent": {"U 5f": 98, "Ca 3d": 1}}, "ground_state": {"method": "r²SCAN+rVV10", "program": "our DFT code", "energy_above_hull_meV_per_atom": 119, "magnetic_order": "none"}, "notes_on_the_results": {"notes": ["Part of U 6d lies far down, among the s bands, which pull its lower mark down to −11.5 eV, and can pull its centre too, which comes out at −4.21 eV, so neither is given as a value.", "Energies are from the valence-band top, and states are counted down to −12 eV, or −17 for Cd 4d, U 6d and S 3p. A shell may have gaps between its marks, so its centre is a mean and needn't be a level. Weight in a distant band can pull a mark far out, and the centre too."]}, "run_times": {"this_property": ["Our DFT code, r²SCAN+rVV10 single point with density of states, 2 runs (10 atoms, 5×5×5 k-mesh, 10×10×10 k-mesh for the density of states): 25 to 31 s each on 16 vCPUs.", "Of these, the runs added for the analysis of the shells (methods run: r²SCAN+rVV10) used 8.3 vCPU-minutes.", "Of these, the runs added for the analysis of the band edges (methods run: r²SCAN+rVV10) used 6.7 vCPU-minutes.", "A calculation may also rest on runs that weren't added for it."]}}